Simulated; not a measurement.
{"material": "ZrGa on GaAs(001)", "family": "metallic compounds on III–V and II–VI semiconductors", "design": {"semiconductor": "GaAs", "face": "(001)", "contact": "ZrGa"}, "name": "ZrGa on GaAs(001)", "semiconductor": "GaAs", "semiconductor_face": "(001)", "contact": "ZrGa", "contact_structure": "relaxed from COD 1522708", "contact_space_group": "I4_1/amd", "spin": "none, so any magnetic order is left out", "terminating_element": null, "segregated_element": null, "method": "Periodic cells of alternating semiconductor and contact, each with two interfaces and its own orientation of the contact, which takes the strain. The learned potential PET-MAD chose each cell's endings and arrangement. Our DFT code then relaxed all but the semiconductor's middle in r²SCAN (PAW, 480 eV). A barrier joins r²SCAN's Fermi level to the bulk's HSE06 band edges through the electrostatic potential in that middle, with spin–orbit coupling in the valence edge. It and the interface energy are means of the cell's two interfaces. The interface energy is against the bulk semiconductor and the strained contact, whose strain energy is the learned potential's, at the chemical potentials given, which are in the middle of any range that is left free, and against the pure element for any added atoms. That with no reservoir has each cell at the potentials that favour it least, of those that the two crystals allow. A relaxation has settled once its forces are under 0.12 eV/Å and the next step promises under 0.03 eV, or once they are under 0.35 eV/Å and two steps have gained under 0.03 eV.", "check_against_measurements": {"summary": "This method failed its comparison with measurements on such contacts. Against 47 published barriers of cleanly laid contacts on III–V crystals, nearly all pure metals and two on an antimony-covered face, it was 0.30 eV off (root mean square), and 0.19 eV too low on average. The difference between two contacts on one crystal was 0.22 eV off, which is worse than the 0.17 eV of predicting none, though the difference between two semiconductors under one metal did beat that. These compounds, the ordered alloys and interface energies are unchecked. So these values are this method's, and aren't known to be a real contact's.", "properties": {}}, "notes": ["arsenic's chemical potential is against its layers as r²SCAN relaxed them, which lie much further apart than in grey arsenic", "every interface is clean and at 0 K; the search lets the outer 3 to 4 Å of each crystal mix, which for a reactive metal can take up most or all of the contact, as that may be only 11 Å thick", "the search is short and can miss the lowest arrangement, and the barriers have no image lowering or band bending", "the k-mesh is shifted to leave out the zone's centre, so states at a band's very edge aren't sampled; a negative barrier means that the Fermi level lies in the band, and its size is rough", "VASP supplied the band edges' small steps from the k-mesh to the true extrema, and the spin–orbit shift"], "caution": "Some of these results are doubtful; see the notes after them.", "electron_barrier_eV": 0.61, "hole_barrier_eV": 0.61, "hse06_band_gap_eV": 1.23, "interface_energy_J_per_m2": -0.1, "interface_energy_with_no_reservoir_J_per_m2": 0.66, "values_are": "means over the cells", "cells_without_a_result": 0, "barrier_standard_error_eV": 0.1, "barrier_standard_error_is": "from the 0.14 eV by which such a contact's cells usually scatter", "chemical_potentials_against_the_elements_eV": {"Ga": -0.45, "As": -0.45, "Zr": -1.01}, "cells": [{"contact_face": "(001)", "contact_strains_percent": [3.5, 3.5], "area_angstrom2": 64.3, "formula": "As36Ga56Zr35", "electron_barrier_eV": 0.55, "hole_barrier_eV": 0.67, "interface_energy_J_per_m2": -0.1, "rough_electron_barriers_at_the_semiconductors_upper_and_lower_faces_from_the_field_in_its_middle_eV": [0.37, 0.73], "k_mesh": [4, 4, 1], "largest_force_eV_per_angstrom": 0.059, "relaxation_settled": true, "thickest_mixed_layer_angstrom": 2.2, "contact_atoms": 59, "contact_atoms_over_3.6_angstrom_from_the_semiconductors": 40, "structure_from_the_learned_potential": {"lattice_angstrom": [[8.019, 0.0, 0.0], [0.0, 8.019, 0.0], [0.015, 2.015, 42.837]], "species": ["Ga", "Ga", "Ga", "Ga", "Zr", "Zr", "Zr", "Zr", "Zr", "Zr", "Zr", "Zr", "As", "As", "As", "As", "Ga", "Ga", "Ga", "Zr", "Ga", "As", "As", "As", "As", "Ga", "Ga", "Ga", "Ga", "As", "As", "As", "As", "Ga", "Ga", "Ga", "Ga", "As", "As", "As", "As", "Ga", "Ga", "Ga", "Ga", "As", "As", "As", "As", "Ga", "Ga", "Ga", "Ga", "As", "As", "As", "As", "Ga", "Ga", "Ga", "Ga", "As", "As", "As", "As", "Ga", "Ga", "Ga", "Ga", "As", "As", "As", "As", "Zr", "Zr", "Ga", "Ga", "Ga", "Ga", "As", "As", "As", "As", "Zr", "Zr", "Zr", "Zr", "Zr", "Zr", "Zr", "Zr", "Ga", "Ga", "Ga", "Ga", "Ga", "Ga", "Ga", "Ga", "Zr", "Zr", "Zr", "Zr", "Zr", "Zr", "Zr", "Zr", "Ga", "Ga", "Ga", "Ga", "Ga", "Ga", "Ga", "Ga", "Zr", "Zr", "Zr", "Zr", "Zr", "Zr", "Zr", "Zr", "Ga", "Ga", "Ga", "Ga"], "cartesian_positions_angstrom": [[5.982, 2.011, -15.546], [5.98, 6.021, -15.545], [1.997, 6.021, -15.542], [1.996, 2.011, -15.538], [7.998, 4.018, -14.999], [7.998, 8.021, -14.999], [3.988, 8.02, -14.899], [3.988, 4.019, -14.895], [6.026, 6.02, -12.778], [1.949, 6.019, -12.773], [6.007, 2.009, -12.771], [1.975, 2.01, -12.758], [7.997, 4.031, -12.288], [7.998, 8.01, -12.287], [3.994, 3.946, -12.126], [3.994, 0.074, -12.132], [2.053, 6.008, -10.045], [5.948, 6.007, -10.047], [6.809, 1.997, -10.012], [4.025, 2.001, -10.04], [1.246, 1.995, -9.973], [5.937, 3.983, -8.573], [5.939, 0.015, -8.573], [2.085, 3.991, -8.562], [2.082, 0.006, -8.56], [8.015, 0.027, -7.146], [8.015, 3.972, -7.148], [4.014, 4.002, -7.041], [4.014, 0.004, -7.043], [4.011, 6.013, -5.652], [4.011, 2.002, -5.634], [8.018, 6.009, -5.726], [8.019, 2.0, -5.69], [6.015, 2.005, -4.253], [6.015, 6.015, -4.253], [2.005, 2.005, -4.253], [2.005, 6.015, -4.253], [6.015, 4.01, -2.835], [6.015, 0.0, -2.835], [2.005, 4.01, -2.835], [2.005, 0.0, -2.835], [0.0, 0.0, -1.418], [0.0, 4.01, -1.418], [4.01, 0.0, -1.418], [4.01, 4.01, -1.418], [0.0, 2.005, 0.0], [0.0, 6.015, 0.0], [4.01, 2.005, 0.0], [4.01, 6.015, 0.0], [2.005, 6.015, 1.418], [2.005, 2.005, 1.418], [6.015, 6.015, 1.418], [6.015, 2.005, 1.418], [2.005, 0.0, 2.835], [2.005, 4.01, 2.835], [6.015, 0.0, 2.835], [6.015, 4.01, 2.835], [4.01, 4.01, 4.253], [4.01, 0.0, 4.253], [8.019, 4.01, 4.253], [8.019, 0.0, 4.253], [4.009, 6.014, 5.688], [4.011, 2.004, 5.667], [8.02, 6.013, 5.667], [8.019, 2.005, 5.688], [2.034, 2.008, 7.091], [6.043, 6.017, 7.091], [5.986, 2.006, 7.096], [1.976, 6.014, 7.096], [1.998, 0.002, 8.591], [6.008, 4.012, 8.592], [6.016, -0.001, 8.595], [2.006, 4.009, 8.597], [-0.006, 2.004, 10.022], [4.004, 6.01, 10.022], [4.004, 0.778, 10.002], [8.014, 4.791, 10.005], [0.0, 7.229, 10.021], [4.01, 3.216, 10.023], [5.939, 6.025, 12.089], [1.929, 2.015, 12.089], [2.078, 6.025, 12.089], [6.088, 2.015, 12.089], [4.008, 8.003, 12.725], [-0.002, 3.993, 12.726], [-0.002, 0.033, 12.73], [4.008, 4.043, 12.73], [1.996, 2.016, 14.85], [2.005, 6.025, 14.85], [6.015, 2.016, 14.85], [6.005, 6.026, 14.85], [4.005, 0.012, 15.486], [-0.004, 4.022, 15.487], [-0.004, 0.012, 15.49], [4.005, 4.022, 15.49], [4.005, 2.015, 17.136], [4.006, 6.026, 17.134], [8.015, 2.016, 17.134], [8.015, 6.025, 17.136], [6.011, 4.019, 17.746], [6.01, 0.01, 17.745], [2.001, 4.02, 17.746], [2.001, 0.01, 17.745], [4.002, 6.022, 19.942], [4.002, 2.013, 19.943], [8.012, 6.022, 19.942], [8.012, 2.013, 19.941], [1.998, 4.02, 20.559], [1.997, 0.01, 20.558], [6.007, 4.02, 20.558], [6.008, 0.01, 20.558], [4.003, 4.021, 22.205], [4.003, 0.012, 22.202], [8.013, 4.021, 22.206], [8.013, 0.012, 22.205], [1.997, 6.026, 22.82], [1.998, 2.015, 22.82], [6.01, 6.026, 22.82], [6.009, 2.015, 22.819], [4.003, 4.025, 25.02], [4.003, 0.015, 25.012], [8.014, 4.025, 25.019], [8.014, 0.015, 25.019], [2.016, 6.031, 25.625], [2.016, 2.021, 25.625], [5.992, 6.032, 25.623], [5.993, 2.021, 25.622]]}, "structure_relaxed_in_r2scan": {"lattice_angstrom": [[8.019, 0.0, 0.0], [0.0, 8.019, 0.0], [0.008, 2.01, 42.847]], "species": ["Ga", "Ga", "Ga", "Ga", "Zr", "Zr", "Zr", "Zr", "Zr", "Zr", "Zr", "Zr", "As", "As", "As", "As", "Ga", "Ga", "Ga", "Zr", "Ga", "As", "As", "As", "As", "Ga", "Ga", "Ga", "Ga", "As", "As", "As", "As", "Ga", "Ga", "Ga", "Ga", "As", "As", "As", "As", "Ga", "Ga", "Ga", "Ga", "As", "As", "As", "As", "Ga", "Ga", "Ga", "Ga", "As", "As", "As", "As", "Ga", "Ga", "Ga", "Ga", "As", "As", "As", "As", "Ga", "Ga", "Ga", "Ga", "As", "As", "As", "As", "Zr", "Zr", "Ga", "Ga", "Ga", "Ga", "As", "As", "As", "As", "Zr", "Zr", "Zr", "Zr", "Zr", "Zr", "Zr", "Zr", "Ga", "Ga", "Ga", "Ga", "Ga", "Ga", "Ga", "Ga", "Zr", "Zr", "Zr", "Zr", "Zr", "Zr", "Zr", "Zr", "Ga", "Ga", "Ga", "Ga", "Ga", "Ga", "Ga", "Ga", "Zr", "Zr", "Zr", "Zr", "Zr", "Zr", "Zr", "Zr", "Ga", "Ga", "Ga", "Ga"], "cartesian_positions_angstrom": [[5.985, 2.013, -15.575], [5.988, 6.022, -15.572], [2.002, 6.022, -15.571], [2.005, 2.013, -15.575], [8.004, 4.003, -15.034], [8.004, 8.042, -15.034], [3.997, 8.02, -14.913], [3.997, 4.024, -14.912], [6.068, 6.022, -12.793], [1.922, 6.021, -12.792], [6.016, 2.011, -12.8], [1.98, 2.012, -12.801], [8.007, 4.03, -12.284], [8.007, 8.013, -12.285], [3.997, 3.93, -12.113], [3.997, 0.092, -12.113], [2.052, 6.016, -10.064], [5.955, 6.016, -10.066], [6.801, 2.006, -10.003], [4.005, 2.01, -10.054], [1.214, 2.006, -10.002], [5.938, 3.989, -8.558], [5.938, 0.026, -8.559], [2.077, 3.989, -8.557], [2.076, 0.025, -8.558], [8.017, 0.024, -7.149], [8.018, 3.986, -7.149], [4.008, 4.011, -7.04], [4.008, 0.004, -7.042], [4.01, 6.017, -5.641], [4.009, 2.007, -5.634], [8.018, 6.015, -5.712], [8.019, 2.005, -5.687], [6.015, 2.005, -4.253], [6.015, 6.015, -4.253], [2.005, 2.005, -4.253], [2.005, 6.015, -4.253], [6.015, 4.01, -2.835], [6.015, 0.0, -2.835], [2.005, 4.01, -2.835], [2.005, 0.0, -2.835], [0.0, 0.0, -1.418], [0.0, 4.01, -1.418], [4.01, 0.0, -1.418], [4.01, 4.01, -1.418], [0.0, 2.005, 0.0], [0.0, 6.015, 0.0], [4.01, 2.005, 0.0], [4.01, 6.015, 0.0], [2.005, 6.015, 1.418], [2.005, 2.005, 1.418], [6.015, 6.015, 1.418], [6.015, 2.005, 1.418], [2.005, 0.0, 2.835], [2.005, 4.01, 2.835], [6.015, 0.0, 2.835], [6.015, 4.01, 2.835], [4.01, 4.01, 4.253], [4.01, 0.0, 4.253], [8.019, 4.01, 4.253], [8.019, 0.0, 4.253], [4.008, 6.015, 5.688], [4.008, 2.005, 5.658], [8.018, 6.015, 5.658], [8.018, 2.006, 5.687], [2.033, 2.008, 7.093], [6.042, 6.017, 7.093], [5.983, 2.007, 7.094], [1.973, 6.017, 7.094], [2.001, 0.003, 8.591], [6.011, 4.013, 8.592], [6.012, 0.002, 8.591], [2.001, 4.012, 8.592], [-0.004, 2.008, 10.075], [4.005, 6.016, 10.075], [4.006, 0.794, 10.013], [8.016, 4.806, 10.014], [-0.004, 7.229, 10.013], [4.006, 3.217, 10.014], [5.917, 6.02, 12.09], [1.907, 2.011, 12.09], [2.095, 6.02, 12.09], [6.105, 2.011, 12.09], [4.005, 7.995, 12.754], [-0.004, 3.986, 12.755], [-0.004, 0.035, 12.753], [4.005, 4.045, 12.753], [2.001, 2.012, 14.872], [1.997, 6.022, 14.872], [6.007, 2.013, 14.872], [6.011, 6.022, 14.872], [4.004, 0.012, 15.505], [-0.006, 4.022, 15.506], [-0.006, 0.005, 15.506], [4.004, 4.015, 15.505], [4.004, 2.014, 17.152], [4.004, 6.024, 17.142], [8.013, 2.014, 17.144], [8.013, 6.024, 17.154], [6.008, 4.019, 17.745], [6.008, 0.009, 17.745], [1.999, 4.019, 17.745], [1.999, 0.009, 17.745], [4.003, 6.025, 19.948], [4.003, 2.017, 19.949], [8.013, 6.025, 19.952], [8.013, 2.017, 19.95], [1.999, 4.021, 20.561], [1.997, 0.011, 20.563], [6.007, 4.021, 20.561], [6.008, 0.011, 20.562], [4.003, 4.022, 22.194], [4.003, 0.01, 22.198], [8.012, 4.02, 22.202], [8.012, 0.012, 22.207], [1.998, 6.026, 22.811], [1.999, 2.016, 22.811], [6.007, 6.026, 22.81], [6.006, 2.016, 22.811], [4.002, 4.022, 25.012], [4.002, 0.013, 25.016], [8.013, 4.022, 25.022], [8.013, 0.012, 25.031], [2.02, 6.022, 25.614], [2.02, 2.023, 25.614], [5.985, 6.022, 25.613], [5.986, 2.023, 25.613]]}}, {"contact_face": "(001)", "contact_strains_percent": [3.5, 3.5], "area_angstrom2": 80.4, "formula": "As45Ga60Zr30", "electron_barrier_eV": 0.67, "hole_barrier_eV": 0.55, "interface_energy_J_per_m2": -0.1, "k_mesh": [4, 4, 1], "largest_force_eV_per_angstrom": 0.042, "relaxation_settled": true, "thickest_mixed_layer_angstrom": 0.0, "contact_atoms": 50, "contact_atoms_over_3.6_angstrom_from_the_semiconductors": 30, "structure_from_the_learned_potential": {"lattice_angstrom": [[4.01, 8.019, 0.0], [-8.019, 4.01, 0.0], [-1.198, -0.391, 37.259]], "species": ["Ga", "Ga", "Ga", "Ga", "Ga", "Zr", "Zr", "Zr", "Zr", "Zr", "Zr", "Zr", "Zr", "Zr", "Zr", "As", "As", "As", "As", "As", "Ga", "Ga", "Ga", "Ga", "Ga", "As", "As", "As", "As", "As", "Ga", "Ga", "Ga", "Ga", "Ga", "As", "As", "As", "As", "As", "Ga", "Ga", "Ga", "Ga", "Ga", "As", "As", "As", "As", "As", "Ga", "Ga", "Ga", "Ga", "Ga", "As", "As", "As", "As", "As", "Ga", "Ga", "Ga", "Ga", "Ga", "As", "As", "As", "As", "As", "Ga", "Ga", "Ga", "Ga", "Ga", "As", "As", "As", "As", "As", "Ga", "Ga", "Ga", "Ga", "Ga", "As", "As", "As", "As", "As", "Ga", "Ga", "Ga", "Ga", "Ga", "As", "As", "As", "As", "As", "Zr", "Zr", "Zr", "Zr", "Zr", "Zr", "Zr", "Zr", "Zr", "Zr", "Ga", "Ga", "Ga", "Ga", "Ga", "Ga", "Ga", "Ga", "Ga", "Ga", "Zr", "Zr", "Zr", "Zr", "Zr", "Zr", "Zr", "Zr", "Zr", "Zr", "Ga", "Ga", "Ga", "Ga", "Ga"], "cartesian_positions_angstrom": [[1.998, 6.009, -15.256], [-1.198, 3.608, -15.248], [-0.418, 9.208, -15.239], [-3.605, 6.82, -15.237], [-6.834, 4.4, -15.245], [-4.015, 4.002, -14.763], [-1.626, 0.812, -14.694], [-6.41, 7.197, -14.693], [-0.816, 6.4, -14.646], [-3.21, 9.628, -14.645], [2.003, 6.014, -12.512], [-1.235, 3.614, -12.489], [-6.781, 4.386, -12.486], [-0.337, 9.296, -12.438], [-3.674, 6.742, -12.435], [-4.008, 4.008, -12.118], [1.519, 3.2, -11.992], [-1.521, 0.804, -11.994], [-0.802, 6.454, -11.904], [-3.212, 9.582, -11.899], [-5.256, 6.215, -9.931], [-2.765, 1.79, -9.929], [-1.522, 9.894, -9.863], [-2.485, 6.142, -9.859], [2.001, 6.004, -9.832], [-2.028, 3.952, -8.749], [-5.991, 4.06, -8.746], [1.954, 8.005, -8.41], [-5.958, 8.018, -8.406], [-2.004, 8.019, -8.363], [-4.008, 4.008, -7.209], [-7.969, 4.058, -7.164], [-0.05, 3.955, -7.165], [-4.008, 8.06, -6.963], [0.0, 7.973, -6.965], [-4.014, 2.038, -5.684], [-4.004, 5.975, -5.683], [-3.993, 10.098, -5.663], [0.0, 2.002, -5.69], [-0.016, 5.934, -5.663], [2.005, 6.015, -4.253], [-2.005, 2.005, -4.253], [-2.005, 6.015, -4.253], [-2.005, 10.024, -4.253], [-6.015, 6.015, -4.253], [2.005, 8.019, -2.835], [-2.005, 4.01, -2.835], [-2.005, 8.019, -2.835], [-6.015, 4.01, -2.835], [2.005, 4.01, -2.835], [-4.01, 8.019, -1.418], [4.01, 8.019, -1.418], [0.0, 4.01, -1.418], [0.0, 8.019, -1.418], [-4.01, 4.01, -1.418], [-4.01, 10.024, 0.0], [0.0, 2.005, 0.0], [0.0, 6.015, 0.0], [-4.01, 2.005, 0.0], [-4.01, 6.015, 0.0], [-2.005, 6.015, 1.418], [-2.005, 10.024, 1.418], [-6.015, 6.015, 1.418], [2.005, 6.015, 1.418], [-2.005, 2.005, 1.418], [-2.005, 8.019, 2.835], [-6.015, 4.01, 2.835], [2.005, 4.01, 2.835], [2.005, 8.019, 2.835], [-2.005, 4.01, 2.835], [0.0, 4.01, 4.253], [0.0, 8.019, 4.253], [-4.01, 4.01, 4.253], [-4.01, 8.019, 4.253], [0.0, 0.0, 4.253], [-0.035, 6.009, 5.683], [-4.011, 2.005, 5.69], [-3.976, 6.019, 5.683], [-3.935, 10.007, 5.664], [-0.078, 2.02, 5.663], [-6.06, 6.019, 6.965], [2.048, 6.014, 6.967], [-1.956, 9.977, 7.163], [-2.058, 2.057, 7.163], [-2.006, 6.016, 7.206], [-6.017, 8.018, 8.368], [2.008, 7.967, 8.41], [-6.022, 4.065, 8.408], [-2.062, 4.035, 8.745], [-1.951, 7.996, 8.747], [-8.021, 4.015, 9.832], [0.123, 4.497, 9.862], [-4.139, 7.54, 9.863], [-4.218, 4.776, 9.928], [0.204, 7.257, 9.93], [0.442, 2.806, 11.901], [-4.457, 9.224, 11.9], [-5.209, 3.526, 11.991], [1.194, 8.502, 11.994], [-2.009, 6.016, 12.115], [0.726, 5.679, 12.437], [-4.74, 6.346, 12.439], [-1.622, 8.792, 12.489], [-2.39, 3.239, 12.49], [-4.009, 12.032, 12.509], [-4.4, 9.22, 14.645], [0.389, 2.814, 14.647], [1.187, 8.408, 14.693], [-5.199, 3.624, 14.693], [-2.006, 6.015, 14.761], [0.81, 5.608, 15.238], [-4.821, 6.43, 15.239], [-1.61, 8.837, 15.249], [-2.402, 3.2, 15.25], [-4.011, 12.034, 15.256], [-3.219, 7.638, 16.93], [2.409, 6.812, 16.921], [-0.001, 10.029, 16.927], [-6.419, 5.225, 16.923], [-0.79, 4.4, 16.929], [-0.395, 7.222, 17.532], [-2.811, 10.435, 17.535], [-1.2, 1.6, 17.538], [-3.612, 4.815, 17.532], [-6.013, 8.02, 17.529], [-3.212, 7.625, 19.732], [2.393, 6.818, 19.726], [-0.006, 10.022, 19.725], [-6.419, 5.224, 19.728], [-0.801, 4.415, 19.726], [-0.414, 7.217, 20.335], [-2.826, 10.421, 20.33], [-1.206, 1.608, 20.334], [-3.596, 4.829, 20.327], [-6.009, 8.029, 20.336]]}, "structure_relaxed_in_r2scan": {"lattice_angstrom": [[4.01, 8.019, 0.0], [-8.019, 4.01, 0.0], [-1.198, -0.391, 37.24]], "species": ["Ga", "Ga", "Ga", "Ga", "Ga", "Zr", "Zr", "Zr", "Zr", "Zr", "Zr", "Zr", "Zr", "Zr", "Zr", "As", "As", "As", "As", "As", "Ga", "Ga", "Ga", "Ga", "Ga", "As", "As", "As", "As", "As", "Ga", "Ga", "Ga", "Ga", "Ga", "As", "As", "As", "As", "As", "Ga", "Ga", "Ga", "Ga", "Ga", "As", "As", "As", "As", "As", "Ga", "Ga", "Ga", "Ga", "Ga", "As", "As", "As", "As", "As", "Ga", "Ga", "Ga", "Ga", "Ga", "As", "As", "As", "As", "As", "Ga", "Ga", "Ga", "Ga", "Ga", "As", "As", "As", "As", "As", "Ga", "Ga", "Ga", "Ga", "Ga", "As", "As", "As", "As", "As", "Ga", "Ga", "Ga", "Ga", "Ga", "As", "As", "As", "As", "As", "Zr", "Zr", "Zr", "Zr", "Zr", "Zr", "Zr", "Zr", "Zr", "Zr", "Ga", "Ga", "Ga", "Ga", "Ga", "Ga", "Ga", "Ga", "Ga", "Ga", "Zr", "Zr", "Zr", "Zr", "Zr", "Zr", "Zr", "Zr", "Zr", "Zr", "Ga", "Ga", "Ga", "Ga", "Ga"], "cartesian_positions_angstrom": [[1.999, 6.007, -15.274], [-1.191, 3.607, -15.251], [-0.422, 9.207, -15.254], [-3.594, 6.82, -15.255], [-6.837, 4.399, -15.251], [-4.013, 4.004, -14.768], [-1.629, 0.823, -14.696], [-6.399, 7.183, -14.696], [-0.823, 6.393, -14.639], [-3.193, 9.633, -14.639], [2.002, 6.01, -12.5], [-1.225, 3.613, -12.48], [-6.798, 4.397, -12.481], [-0.344, 9.285, -12.456], [-3.671, 6.742, -12.456], [-4.013, 4.005, -12.097], [1.541, 3.192, -11.981], [-1.548, 0.807, -11.981], [-0.804, 6.439, -11.887], [-3.211, 9.591, -11.886], [-5.231, 6.237, -9.924], [-2.791, 1.772, -9.924], [-1.535, 9.9, -9.871], [-2.477, 6.131, -9.87], [2.002, 6.009, -9.825], [-2.03, 3.938, -8.745], [-5.992, 4.073, -8.743], [1.946, 7.999, -8.391], [-5.955, 8.03, -8.39], [-2.004, 8.016, -8.364], [-4.01, 4.007, -7.196], [-7.966, 4.064, -7.163], [-0.054, 3.952, -7.165], [-3.999, 8.065, -6.958], [-0.01, 7.968, -6.957], [-4.017, 2.035, -5.676], [-4.003, 5.98, -5.676], [-3.994, 10.103, -5.657], [-0.0, 2.004, -5.684], [-0.016, 5.93, -5.657], [2.005, 6.015, -4.253], [-2.005, 2.005, -4.253], [-2.005, 6.015, -4.253], [-2.005, 10.024, -4.253], [-6.015, 6.015, -4.253], [2.005, 8.019, -2.835], [-2.005, 4.01, -2.835], [-2.005, 8.019, -2.835], [-6.015, 4.01, -2.835], [2.005, 4.01, -2.835], [-4.01, 8.019, -1.418], [4.01, 8.019, -1.418], [0.0, 4.01, -1.418], [0.0, 8.019, -1.418], [-4.01, 4.01, -1.418], [-4.01, 10.024, 0.0], [0.0, 2.005, 0.0], [0.0, 6.015, 0.0], [-4.01, 2.005, 0.0], [-4.01, 6.015, 0.0], [-2.005, 6.015, 1.418], [-2.005, 10.024, 1.418], [-6.015, 6.015, 1.418], [2.005, 6.015, 1.418], [-2.005, 2.005, 1.418], [-2.005, 8.019, 2.835], [-6.015, 4.01, 2.835], [2.005, 4.01, 2.835], [2.005, 8.019, 2.835], [-2.005, 4.01, 2.835], [0.0, 4.01, 4.253], [0.0, 8.019, 4.253], [-4.01, 4.01, 4.253], [-4.01, 8.019, 4.253], [0.0, 0.0, 4.253], [-0.031, 6.008, 5.675], [-4.01, 2.005, 5.684], [-3.977, 6.022, 5.675], [-3.929, 10.009, 5.656], [-0.081, 2.02, 5.657], [-6.062, 6.025, 6.957], [2.053, 6.006, 6.958], [-1.95, 9.972, 7.163], [-2.061, 2.06, 7.163], [-2.005, 6.016, 7.195], [-6.014, 8.02, 8.364], [2.02, 7.962, 8.391], [-6.029, 4.07, 8.391], [-2.072, 4.035, 8.742], [-1.936, 7.997, 8.743], [-8.02, 4.012, 9.825], [0.121, 4.484, 9.87], [-4.13, 7.551, 9.869], [-4.236, 4.798, 9.922], [0.227, 7.235, 9.923], [0.431, 2.808, 11.885], [-4.439, 9.226, 11.885], [-5.201, 3.552, 11.982], [1.192, 8.482, 11.981], [-2.003, 6.017, 12.096], [0.735, 5.674, 12.456], [-4.743, 6.36, 12.454], [-1.611, 8.802, 12.481], [-2.396, 3.233, 12.481], [-4.009, 12.03, 12.5], [-4.392, 9.212, 14.64], [0.385, 2.827, 14.639], [1.176, 8.402, 14.697], [-5.183, 3.634, 14.696], [-2.003, 6.016, 14.769], [0.813, 5.599, 15.255], [-4.819, 6.436, 15.254], [-1.608, 8.842, 15.252], [-2.4, 3.194, 15.252], [-4.009, 12.034, 15.273], [-3.218, 7.635, 16.932], [2.408, 6.811, 16.926], [-0.0, 10.031, 16.934], [-6.418, 5.225, 16.927], [-0.789, 4.403, 16.936], [-0.389, 7.231, 17.503], [-2.804, 10.43, 17.503], [-1.208, 1.605, 17.507], [-3.615, 4.812, 17.498], [-6.016, 8.022, 17.516], [-3.211, 7.627, 19.731], [2.401, 6.827, 19.734], [0.009, 10.018, 19.741], [-6.421, 5.224, 19.739], [-0.793, 4.404, 19.739], [-0.413, 7.216, 20.315], [-2.819, 10.421, 20.305], [-1.202, 1.606, 20.31], [-3.592, 4.828, 20.304], [-6.004, 8.027, 20.319]]}}], "notes_on_the_results": {"notes": ["in 1 of its 2 cells the two crystals have mixed, so the interface isn't abrupt: the barrier there is that of the mixed layer found, and not of the contact's own crystal and face, and the interface energy includes the heat of that reaction, as far as this thin cell and short search let it go", "the search could add or remove atoms at the chemical potentials given, as if from a reservoir, and the interface energy includes what that gained; had the two crystals been their only source, with pure elements left over, the same cells would give 0.66 J/m², or less if those elements reacted in turn", "the calculated gap is 0.2 to 0.4 eV narrower than the measured one"]}, "run_times": ["structure search with the learned potential PET-MAD, 2 runs (127 to 135 atoms): 820 to 1,031 s each on 16 vCPUs (AMD EPYC).", "r²SCAN relaxation in our DFT code, 2 runs (127 to 135 atoms): 117 to 155 s each on 16 vCPUs (AMD EPYC, Intel Xeon).", "r²SCAN single point in our DFT code (127 atoms): 1,143 s on 16 vCPUs (AMD EPYC).", "r²SCAN single point in our DFT code (135 atoms): 166 s on 60 vCPUs (AMD EPYC)."]}